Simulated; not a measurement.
{"formula": "Sr6Bi2PN", "space_group": "P2_1/c", "property": "surface energy and band edges", "of": {"face": "(1 0 -1)", "termination": "Sr, with Sr at 0.22 Å and Sr at 1.31 Å beneath it as cut"}, "method": {"name": "r²SCAN+rVV10 on a slab, with HSE06 for the band edges that are marked so", "program": "dft", "known_error": "In our tests on ten faces, ionisation energies were on average 0.4 eV off in HSE06 and 0.8 in r²SCAN, and up to 1.1 and 1.7 too low (MgO), and seven faces' affinities 0.3 and 0.4 eV off on average, and up to 0.9 and 1.2; the surface energy is untested."}, "notes": ["The band edges are the crystal's own, and leave out the face's states in the gap.", "The cut breaks 7.1 Sr–Bi (3.48 to 3.85 Å), 2.4 Sr–N (2.62 Å) and 2.4 Sr–P (2.92 Å) bonds per nm², besides 2.4 Sr–Bi (4.23 Å) contacts, for the two new faces together.", "The slab is bare and stoichiometric. A learned potential (PET-OMat) chose its cut and starting positions, from which r²SCAN+rVV10 relaxed it, with its middle held. A reconstruction may have been missed.", "The remaining notes are on the crystal's structure and ground state.", "Without spin–orbit coupling, the gap in r²SCAN+rVV10 of a compound of Pb, Bi or Po can be far wider than the real one, as it is in PbTe and Bi₂Te₃.", "With spin–orbit coupling a gap in r²SCAN+rVV10 is usually too narrow, so it needn't be nearer the real one than the gap without."], "structure": {"cell": {"a": 7.683, "b": 7.71, "c": 13.352, "beta": 125.06}, "sites": [["Sr", "4e", 0.2099, 0.0097, 0.2639], ["Sr", "4e", 0.2535, 0.6971, 0.0289], ["Sr", "4e", 0.3319, 0.2235, 0.0277], ["Bi", "4e", 0.2552, 0.0298, 0.7502], ["P", "2a", 0, 0, 0], ["N", "2d", 0.5, 0, 0.5]], "relaxed_in": "r²SCAN+rVV10", "starting_structure": "a calculated one from the Alexandria database", "slab": {"atoms": 60, "thickness_A": 23.0, "surface_cell": {"a": 7.71, "b": 10.93, "gamma": 90.0}}}, "values": {"surface_energy_J_per_m2": 0.67, "ionisation_energy_eV": 2.31, "electron_affinity_eV": 1.37, "ionisation_energy_hse06_eV": 2.4, "electron_affinity_hse06_eV": 1.35, "gap_at_face_eV": 0.7, "empty_surface_states_below_conduction_bottom_eV": 0.25, "tensile_surface_stress_averaged_over_directions_N_per_m": 0.6, "outer_atoms_move_out_from_slab_middle_A": {"Sr": -0.32}}, "ground_state": {"method": "r²SCAN+rVV10", "program": "dft", "energy_above_hull_meV_per_atom": 36, "magnetic_order": "none"}, "notes_on_the_results": {"notes": ["The values leave out spin–orbit coupling, which takes the crystal's gap from 0.95 to 0.74 eV, and can move both band edges."]}, "run_times": {"this_property": ["The learned potential PET-OMat, first guess at the structure, which DFT may not use (20 atoms): 9 s on 4 vCPUs (AMD EPYC).", "The learned potential PET-OMat, screening and relaxations of candidate slabs, 4 runs (at most 128 atoms): from 53 s (1 face) to 7.8 min (12 faces) on 16 vCPUs, summing to 11 min.", "r²SCAN+rVV10 relaxation in a fixed cell, 3 runs (9 k-points, cell with vacuum): from 42 s (60 atoms, 5 steps) to 1.9 min (40 atoms, 7 steps) on 16 vCPUs, summing to 3.7 min.", "r²SCAN+rVV10 single point, 16 runs: from 12 s (40 atoms, 6 k-points, cell with vacuum) to 4.5 min (60 atoms, 25 k-points, cell with vacuum) on 16 vCPUs, summing to 22 min.", "r²SCAN+rVV10 single point with band energies, 3 runs: from 13 s (20 atoms, 36 k-points, bands at 1 k-point) to 71 s (60 atoms, 12 k-points, bands at 14 k-points, cell with vacuum) on 16 vCPUs, summing to 99 s.", "HSE06 single point (20 atoms, 24 k-points): 33 s on 32 vCPUs (Intel Xeon).", "HSE06 single point (40 atoms, 6 k-points, cell with vacuum): 2.9 min on 16 vCPUs (Intel Xeon).", "Together these used 11 vCPU-hours.", "These runs were for 5 cuts of its faces together."]}}